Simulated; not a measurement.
{"material": "HfB₂ on Ge(001)", "family": "metallic compounds on silicon and germanium", "design": {"semiconductor": "Ge", "face": "(001)", "contact": "HfB2"}, "name": "HfB₂ on Ge(001)", "semiconductor": "Ge", "semiconductor_face": "(001)", "contact": "HfB2", "contact_structure": "AlB₂ type", "contact_space_group": "P6/mmm", "spin": "none, so any magnetic order is left out", "terminating_element": null, "segregated_element": null, "method": "Periodic cells of alternating semiconductor and contact, each with two interfaces and its own orientation of the contact, which takes the strain. The learned potential PET-MAD chose each cell's endings and arrangement. Our DFT code then relaxed all but the semiconductor's middle in r²SCAN (PAW, 480 eV). A barrier joins r²SCAN's Fermi level to the bulk's HSE06 band edges through the electrostatic potential in that middle, with spin–orbit coupling in the valence edge. It and the interface energy are means of the cell's two interfaces. The interface energy is against the bulk semiconductor and the strained contact, whose strain energy is the learned potential's, at the chemical potentials given, which are in the middle of any range that is left free, and against the pure element for any added atoms. That with no reservoir has each cell at the potentials that favour it least, of those that the two crystals allow. A relaxation has settled once its forces are under 0.12 eV/Å and the next step promises under 0.03 eV, or once they are under 0.35 eV/Å and two steps have gained under 0.03 eV.", "check_against_measurements": {"summary": "This method failed its comparison with measurements on such contacts. Against published barriers of 12 compound contacts on Si and Ge, half of them sputtered nitrides and most with one reading, it was 0.30 eV off (root mean square). The difference between two contacts was 0.36 eV off, which is worse than the 0.26 eV of predicting none, and had the right sign in only 7 of 18 pairs that differ by 0.2 eV or more. Three of the nitrides, including the worst miss, had an amorphous layer at the interface, which the calculation lacks, but it fails without them too. SiGe and interface energies are unchecked. So these values are this method's, and aren't known to be a real contact's.", "properties": {}}, "known_limit": "In the comparison with measurements, six of the seven contacts on Ge whose electron barriers were calculated under 0.35 eV measure 0.49 to 0.60 eV. So a low calculated electron barrier on Ge, or a high one for holes, is probably not a real contact's.", "notes": ["with one cell, the barrier is that of the arrangement found, and another search could give a different one", "every interface is clean and at 0 K; the search lets the outer 3 to 4 Å of each crystal mix, which for a reactive metal can take up most or all of the contact, as that may be only 11 Å thick", "the search is short and can miss the lowest arrangement, and the barriers have no image lowering or band bending", "the k-mesh is shifted to leave out the zone's centre, so states at a band's very edge aren't sampled; a negative barrier means that the Fermi level lies in the band, and its size is rough", "VASP supplied the band edges' small steps from the k-mesh to the true extrema, and the spin–orbit shift"], "electron_barrier_eV": 0.56, "hole_barrier_eV": 0.09, "hse06_band_gap_eV": 0.65, "interface_energy_J_per_m2": 2.02, "interface_energy_with_no_reservoir_J_per_m2": 3.45, "values_are": "means over the cells", "cells_without_a_result": 0, "barrier_standard_error_eV": 0.14, "barrier_standard_error_is": "from the 0.14 eV by which such a contact's cells usually scatter", "chemical_potentials_against_the_elements_eV": {"Ge": 0.0, "Hf": -1.6, "B": -0.8}, "cells": [{"contact_face": "(0001)", "contact_strains_percent": [4.5, 0.5], "area_angstrom2": 80.5, "formula": "B72Ge73Hf45", "electron_barrier_eV": 0.56, "hole_barrier_eV": 0.09, "interface_energy_J_per_m2": 2.02, "depth_of_the_deepest_atom_whose_bonding_differs_from_the_bulks_angstrom": 4.3, "k_mesh": [6, 2, 1], "largest_force_eV_per_angstrom": 0.117, "relaxation_settled": true, "thickest_mixed_layer_angstrom": 0.0, "contact_atoms": 117, "contact_atoms_over_3.6_angstrom_from_the_semiconductors": 99, "structure_from_the_learned_potential": {"lattice_angstrom": [[4.013, 4.013, 0.0], [-12.04, 8.027, 0.0], [4.946, -4.938, 35.988]], "species": ["B", "B", "B", "B", "B", "B", "B", "B", "B", "B", "B", "B", "B", "B", "B", "B", "B", "B", "Hf", "Hf", "Hf", "Hf", "Hf", "Hf", "Hf", "Hf", "Hf", "Ge", "Ge", "Ge", "Ge", "Ge", "Ge", "Ge", "Ge", "Ge", "Ge", "Ge", "Ge", "Ge", "Ge", "Ge", "Ge", "Ge", "Ge", "Ge", "Ge", "Ge", "Ge", "Ge", "Ge", "Ge", "Ge", "Ge", "Ge", "Ge", "Ge", "Ge", "Ge", "Ge", "Ge", "Ge", "Ge", "Ge", "Ge", "Ge", "Ge", "Ge", "Ge", "Ge", "Ge", "Ge", "Ge", "Ge", "Ge", "Ge", "Ge", "Ge", "Ge", "Ge", "Ge", "Ge", "Ge", "Ge", "Ge", "Ge", "Ge", "Ge", "Ge", "Ge", "Ge", "Ge", "Ge", "Ge", "Ge", "Ge", "Ge", "Ge", "Ge", "Ge", "Hf", "Hf", "Hf", "Hf", "Hf", "Hf", "Hf", "Hf", "Hf", "B", "B", "B", "B", "B", "B", "B", "B", "B", "B", "B", "B", "B", "B", "B", "B", "B", "B", "Hf", "Hf", "Hf", "Hf", "Hf", "Hf", "Hf", "Hf", "Hf", "B", "B", "B", "B", "B", "B", "B", "B", "B", "B", "B", "B", "B", "B", "B", "B", "B", "B", "Hf", "Hf", "Hf", "Hf", "Hf", "Hf", "Hf", "Hf", "Hf", "B", "B", "B", "B", "B", "B", "B", "B", "B", "B", "B", "B", "B", "B", "B", "B", "B", "B", "Hf", "Hf", "Hf", "Hf", "Hf", "Hf", "Hf", "Hf", "Hf"], "cartesian_positions_angstrom": [[-11.204, 8.675, -12.869], [-8.092, 9.553, -12.867], [-0.512, 5.984, -12.858], [-1.389, 2.871, -12.858], [-3.624, 5.106, -12.84], [1.727, 3.772, -12.857], [-8.968, 6.435, -12.843], [-8.547, 11.337, -12.85], [0.374, 2.414, -12.844], [-9.432, 8.215, -12.834], [-2.73, 8.243, -12.818], [-4.978, 3.763, -12.82], [1.269, 5.525, -12.836], [-1.85, 4.646, -12.824], [-5.844, 7.334, -12.815], [-6.305, 9.094, -12.819], [-4.083, 6.882, -12.807], [-7.196, 5.982, -12.8], [-6.776, 10.887, -11.239], [-3.194, 3.275, -11.235], [-9.881, 10.031, -11.2], [-2.294, 6.462, -11.179], [-7.651, 7.775, -11.196], [-0.062, 4.193, -11.195], [-0.928, 1.089, -11.179], [-5.378, 5.554, -11.11], [-4.525, 8.687, -11.128], [-1.55, 2.747, -9.063], [-10.844, 8.604, -9.07], [-8.188, 9.687, -9.103], [-3.104, 4.94, -9.068], [-9.258, 6.449, -9.049], [-0.614, 6.015, -9.076], [-5.896, 7.267, -8.88], [2.039, 3.949, -8.791], [-6.239, 4.3, -8.761], [-7.884, 7.817, -7.369], [-0.045, 3.974, -7.37], [-4.126, 7.99, -7.221], [-4.294, 4.111, -7.084], [3.899, 4.012, -7.058], [-0.01, 2.047, -5.68], [-8.031, 5.951, -5.684], [-7.994, 9.912, -5.726], [0.006, 5.993, -5.749], [-4.029, 6.076, -5.643], [-6.02, 10.033, -4.257], [-2.007, 6.02, -4.257], [-6.02, 6.02, -4.257], [2.007, 2.007, -4.257], [-2.007, 2.007, -4.257], [-10.033, 8.027, -2.838], [-2.007, 8.027, -2.838], [-6.02, 8.027, -2.838], [2.007, 4.013, -2.838], [-2.007, 4.013, -2.838], [-4.013, 8.027, -1.419], [0.0, 4.013, -1.419], [-4.013, 4.013, -1.419], [-8.027, 8.027, -1.419], [4.013, 4.013, -1.419], [-8.027, 6.02, 0.0], [0.0, 6.02, 0.0], [-4.013, 6.02, 0.0], [-8.027, 10.033, 0.0], [0.0, 2.007, 0.0], [-2.007, 6.02, 1.419], [2.007, 2.007, 1.419], [-2.007, 2.007, 1.419], [-6.02, 6.02, 1.419], [-6.02, 10.033, 1.419], [-2.007, 8.027, 2.838], [2.007, 4.013, 2.838], [-2.007, 4.013, 2.838], [-6.02, 8.027, 2.838], [-10.033, 8.027, 2.838], [0.0, 4.013, 4.257], [-8.027, 8.027, 4.257], [4.013, 4.013, 4.257], [-4.013, 4.013, 4.257], [-4.013, 8.027, 4.257], [-0.032, 6.024, 5.751], [-8.097, 10.027, 5.683], [0.059, 1.989, 5.641], [-3.974, 6.008, 5.676], [-8.156, 6.048, 5.73], [-6.022, 5.898, 7.052], [-1.909, 1.72, 7.076], [-10.07, 9.91, 7.22], [-2.054, 5.971, 7.362], [-6.233, 10.154, 7.365], [2.284, 3.795, 8.753], [-6.114, 4.044, 8.787], [-10.818, 8.134, 8.865], [-0.008, 5.41, 9.08], [-7.615, 8.775, 9.04], [-1.09, 2.921, 9.056], [-8.36, 5.899, 9.108], [-5.44, 7.217, 9.058], [-3.284, 4.459, 9.056], [-9.371, 9.515, 11.125], [-0.465, 0.636, 11.108], [-4.929, 5.088, 11.178], [-1.824, 5.952, 11.192], [-6.269, 10.402, 11.192], [0.445, 3.718, 11.176], [-4.011, 8.178, 11.194], [-2.742, 2.821, 11.234], [-7.163, 7.27, 11.246], [-8.06, 10.856, 12.798], [0.867, 1.929, 12.804], [-8.96, 7.736, 12.818], [-10.72, 8.195, 12.812], [-1.368, 4.164, 12.822], [-4.504, 3.269, 12.834], [1.761, 5.048, 12.817], [2.228, 3.282, 12.815], [-3.6, 6.389, 12.84], [-5.824, 8.624, 12.833], [-6.717, 5.494, 12.848], [-7.605, 9.087, 12.842], [-2.242, 7.742, 12.853], [-0.909, 2.388, 12.837], [-3.143, 4.626, 12.855], [-0.031, 5.5, 12.855], [-8.501, 5.949, 12.865], [-5.364, 6.851, 12.867], [-0.468, 0.601, 14.542], [-9.391, 9.524, 14.542], [-2.699, 2.828, 14.554], [0.425, 3.718, 14.548], [-4.93, 5.059, 14.565], [-1.808, 5.949, 14.56], [-7.164, 7.294, 14.56], [-4.039, 8.182, 14.566], [-6.274, 10.418, 14.549], [-8.058, 10.854, 16.268], [-8.951, 7.734, 16.27], [1.757, 5.053, 16.268], [0.864, 1.934, 16.267], [-4.486, 3.269, 16.276], [-1.364, 4.16, 16.272], [-6.719, 5.503, 16.276], [-3.596, 6.392, 16.277], [-5.829, 8.626, 16.274], [-10.72, 8.191, 16.27], [-7.601, 9.083, 16.272], [-0.907, 2.389, 16.27], [2.214, 3.284, 16.269], [-3.137, 4.617, 16.277], [-0.015, 5.509, 16.274], [-5.37, 6.851, 16.278], [-2.246, 7.741, 16.279], [-8.493, 5.961, 16.275], [-0.469, 0.604, 17.994], [-9.39, 9.524, 17.993], [-2.696, 2.829, 17.995], [0.424, 3.722, 17.994], [-4.928, 5.06, 17.994], [-1.805, 5.95, 17.995], [-7.162, 7.295, 17.993], [-4.039, 8.184, 17.993], [-6.27, 10.417, 17.993], [-8.057, 10.856, 19.717], [-8.95, 7.735, 19.713], [1.758, 5.055, 19.718], [0.864, 1.936, 19.718], [-4.484, 3.27, 19.712], [-1.362, 4.162, 19.716], [-6.718, 5.504, 19.709], [-3.594, 6.393, 19.71], [-5.828, 8.626, 19.71], [-10.72, 8.192, 19.716], [-7.6, 9.084, 19.713], [-0.905, 2.392, 19.717], [2.214, 3.286, 19.718], [-3.135, 4.618, 19.712], [-0.013, 5.511, 19.715], [-5.369, 6.852, 19.708], [-2.245, 7.741, 19.709], [-8.492, 5.962, 19.709], [-0.469, 0.609, 21.446], [-9.392, 9.528, 21.44], [-2.693, 2.828, 21.439], [0.427, 3.725, 21.447], [-4.928, 5.062, 21.423], [-1.803, 5.951, 21.429], [-7.161, 7.295, 21.427], [-4.039, 8.185, 21.423], [-6.269, 10.418, 21.434]]}, "structure_relaxed_in_r2scan": {"lattice_angstrom": [[4.013, 4.013, 0.0], [-12.04, 8.027, 0.0], [4.936, -4.951, 36.024]], "species": ["B", "B", "B", "B", "B", "B", "B", "B", "B", "B", "B", "B", "B", "B", "B", "B", "B", "B", "Hf", "Hf", "Hf", "Hf", "Hf", "Hf", "Hf", "Hf", "Hf", "Ge", "Ge", "Ge", "Ge", "Ge", "Ge", "Ge", "Ge", "Ge", "Ge", "Ge", "Ge", "Ge", "Ge", "Ge", "Ge", "Ge", "Ge", "Ge", "Ge", "Ge", "Ge", "Ge", "Ge", "Ge", "Ge", "Ge", "Ge", "Ge", "Ge", "Ge", "Ge", "Ge", "Ge", "Ge", "Ge", "Ge", "Ge", "Ge", "Ge", "Ge", "Ge", "Ge", "Ge", "Ge", "Ge", "Ge", "Ge", "Ge", "Ge", "Ge", "Ge", "Ge", "Ge", "Ge", "Ge", "Ge", "Ge", "Ge", "Ge", "Ge", "Ge", "Ge", "Ge", "Ge", "Ge", "Ge", "Ge", "Ge", "Ge", "Ge", "Ge", "Ge", "Hf", "Hf", "Hf", "Hf", "Hf", "Hf", "Hf", "Hf", "Hf", "B", "B", "B", "B", "B", "B", "B", "B", "B", "B", "B", "B", "B", "B", "B", "B", "B", "B", "Hf", "Hf", "Hf", "Hf", "Hf", "Hf", "Hf", "Hf", "Hf", "B", "B", "B", "B", "B", "B", "B", "B", "B", "B", "B", "B", "B", "B", "B", "B", "B", "B", "Hf", "Hf", "Hf", "Hf", "Hf", "Hf", "Hf", "Hf", "Hf", "B", "B", "B", "B", "B", "B", "B", "B", "B", "B", "B", "B", "B", "B", "B", "B", "B", "B", "Hf", "Hf", "Hf", "Hf", "Hf", "Hf", "Hf", "Hf", "Hf"], "cartesian_positions_angstrom": [[-11.194, 8.687, -12.89], [-8.081, 9.565, -12.891], [-0.499, 6.001, -12.882], [-1.38, 2.882, -12.886], [-3.612, 5.119, -12.86], [1.735, 3.776, -12.881], [-8.956, 6.446, -12.874], [-8.535, 11.349, -12.872], [0.389, 2.428, -12.867], [-9.421, 8.23, -12.865], [-2.723, 8.247, -12.84], [-4.968, 3.777, -12.843], [1.278, 5.54, -12.872], [-1.842, 4.661, -12.864], [-5.844, 7.34, -12.84], [-6.301, 9.104, -12.855], [-4.068, 6.897, -12.825], [-7.189, 5.995, -12.826], [-6.754, 10.911, -11.271], [-3.168, 3.307, -11.26], [-9.862, 10.041, -11.207], [-2.267, 6.472, -11.197], [-7.644, 7.794, -11.217], [-0.046, 4.202, -11.226], [-0.933, 1.099, -11.188], [-5.385, 5.571, -11.125], [-4.529, 8.694, -11.126], [-1.473, 2.756, -9.071], [-10.817, 8.57, -9.059], [-8.131, 9.764, -9.084], [-3.053, 4.898, -9.044], [-9.252, 6.437, -9.042], [-0.57, 6.076, -9.046], [-5.887, 7.226, -8.855], [2.013, 3.938, -8.785], [-6.25, 4.318, -8.776], [-7.883, 7.854, -7.36], [-0.025, 3.935, -7.32], [-4.113, 7.98, -7.213], [-4.309, 4.087, -7.084], [3.88, 3.982, -7.067], [-0.006, 2.005, -5.67], [-8.038, 5.957, -5.7], [-8.003, 9.909, -5.704], [-0.008, 5.986, -5.736], [-4.032, 6.056, -5.642], [-6.02, 10.033, -4.257], [-2.007, 6.02, -4.257], [-6.02, 6.02, -4.257], [2.007, 2.007, -4.257], [-2.007, 2.007, -4.257], [-10.033, 8.027, -2.838], [-2.007, 8.027, -2.838], [-6.02, 8.027, -2.838], [2.007, 4.013, -2.838], [-2.007, 4.013, -2.838], [-4.013, 8.027, -1.419], [0.0, 4.013, -1.419], [-4.013, 4.013, -1.419], [-8.027, 8.027, -1.419], [4.013, 4.013, -1.419], [-8.027, 6.02, 0.0], [0.0, 6.02, 0.0], [-4.013, 6.02, 0.0], [-8.027, 10.033, 0.0], [0.0, 2.007, 0.0], [-2.007, 6.02, 1.419], [2.007, 2.007, 1.419], [-2.007, 2.007, 1.419], [-6.02, 6.02, 1.419], [-6.02, 10.033, 1.419], [-2.007, 8.027, 2.838], [2.007, 4.013, 2.838], [-2.007, 4.013, 2.838], [-6.02, 8.027, 2.838], [-10.033, 8.027, 2.838], [0.0, 4.013, 4.257], [-8.027, 8.027, 4.257], [4.013, 4.013, 4.257], [-4.013, 4.013, 4.257], [-4.013, 8.027, 4.257], [-0.034, 6.013, 5.737], [-8.086, 10.021, 5.7], [0.035, 1.99, 5.634], [-4.004, 6.012, 5.671], [-8.15, 6.042, 5.708], [-6.043, 5.889, 7.061], [-1.928, 1.715, 7.072], [-10.086, 9.934, 7.197], [-2.08, 5.993, 7.325], [-6.197, 10.166, 7.369], [2.313, 3.784, 8.754], [-6.126, 4.022, 8.788], [-10.824, 8.167, 8.84], [0.058, 5.434, 9.032], [-7.613, 8.779, 9.028], [-1.121, 2.961, 9.038], [-8.294, 5.909, 9.072], [-5.458, 7.238, 9.05], [-3.277, 4.528, 9.05], [-9.367, 9.503, 11.106], [-0.45, 0.631, 11.104], [-4.925, 5.077, 11.174], [-1.819, 5.965, 11.204], [-6.253, 10.403, 11.194], [0.452, 3.748, 11.181], [-4.003, 8.191, 11.192], [-2.715, 2.843, 11.241], [-7.146, 7.281, 11.258], [-8.05, 10.862, 12.807], [0.877, 1.943, 12.806], [-8.956, 7.736, 12.835], [-10.721, 8.192, 12.819], [-1.36, 4.169, 12.845], [-4.494, 3.275, 12.854], [1.77, 5.056, 12.826], [2.227, 3.287, 12.821], [-3.59, 6.399, 12.849], [-5.818, 8.628, 12.847], [-6.711, 5.502, 12.859], [-7.6, 9.094, 12.852], [-2.243, 7.745, 12.866], [-0.902, 2.398, 12.842], [-3.138, 4.631, 12.867], [-0.02, 5.511, 12.863], [-8.495, 5.957, 12.872], [-5.36, 6.856, 12.874], [-0.461, 0.607, 14.55], [-9.389, 9.53, 14.549], [-2.692, 2.833, 14.574], [0.435, 3.721, 14.562], [-4.926, 5.065, 14.572], [-1.802, 5.957, 14.573], [-7.158, 7.297, 14.577], [-4.034, 8.186, 14.578], [-6.271, 10.424, 14.563], [-8.054, 10.858, 16.278], [-8.946, 7.739, 16.282], [1.761, 5.058, 16.279], [0.866, 1.936, 16.279], [-4.482, 3.274, 16.29], [-1.359, 4.166, 16.284], [-6.717, 5.505, 16.286], [-3.594, 6.395, 16.288], [-5.826, 8.63, 16.284], [-10.72, 8.193, 16.282], [-7.6, 9.086, 16.285], [-0.905, 2.393, 16.282], [2.214, 3.286, 16.28], [-3.136, 4.62, 16.291], [-0.013, 5.514, 16.286], [-5.369, 6.854, 16.291], [-2.246, 7.745, 16.293], [-8.492, 5.966, 16.29], [-0.464, 0.607, 18.001], [-9.387, 9.528, 17.999], [-2.692, 2.828, 18.004], [0.428, 3.725, 18.003], [-4.925, 5.066, 18.001], [-1.803, 5.953, 18.002], [-7.16, 7.295, 18.002], [-4.033, 8.186, 18.002], [-6.269, 10.419, 18.0], [-8.055, 10.858, 19.723], [-8.947, 7.739, 19.719], [1.759, 5.058, 19.724], [0.864, 1.936, 19.726], [-4.483, 3.271, 19.72], [-1.36, 4.165, 19.72], [-6.717, 5.503, 19.714], [-3.595, 6.393, 19.718], [-5.825, 8.63, 19.714], [-10.72, 8.194, 19.72], [-7.599, 9.086, 19.716], [-0.906, 2.392, 19.719], [2.213, 3.286, 19.723], [-3.135, 4.62, 19.714], [-0.014, 5.512, 19.717], [-5.368, 6.853, 19.711], [-2.246, 7.743, 19.713], [-8.493, 5.964, 19.713], [-0.466, 0.609, 21.452], [-9.393, 9.531, 21.44], [-2.689, 2.827, 21.443], [0.43, 3.722, 21.454], [-4.928, 5.063, 21.426], [-1.804, 5.953, 21.429], [-7.157, 7.295, 21.432], [-4.035, 8.184, 21.432], [-6.266, 10.418, 21.432]]}}], "notes_on_the_results": {"notes": ["the search could add or remove atoms at the chemical potentials given, as if from a reservoir, and the interface energy includes what that gained; had the two crystals been their only source, with pure elements left over, the same cells would give 3.45 J/m², or less if those elements reacted in turn"]}, "run_times": ["structure search with the learned potential PET-MAD, 8 runs (159 to 247 atoms): 639 to 1,103 s each on 16 vCPUs (AMD EPYC, Intel Xeon).", "r²SCAN relaxation in our DFT code (190 atoms): 236 s on 16 vCPUs (AMD EPYC).", "r²SCAN single point in our DFT code (190 atoms): 1,349 s on 16 vCPUs (AMD EPYC)."]}